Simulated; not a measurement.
{"formula": "Ba4Sb2O", "space_group": "I4/mmm", "property": "electric field gradients and quadrupole couplings", "method": {"name": "r²SCAN+rVV10", "program": "dft", "known_error": "In our tests on 74 crystals, 83 quadrupole couplings of various elements lay typically 10% from the measured ones, and within 25% four times in five, though small ones can be far off."}, "notes": ["The gradients are for atoms at rest. Vzz is the tensor's principal value of largest size. A coupling is the size of eQVzz/h, for the isotope's tabulated quadrupole moment Q (Stone, IAEA, INDC(NDS)-0833, 2021). A site's number counts its element's sites in the structure's order.", "Spin–orbit coupling is left out, which can move the gradients at and beside Sb. In our tests it moved some heavy elements' by next to nothing, and Bi's in Bi₂Se₃ by over half.", "The remaining notes are on the crystal's structure and ground state.", "Without spin–orbit coupling, a narrow gap in r²SCAN+rVV10 of a compound of Sb, Te, Hg or Tl can be too wide as well as too narrow.", "With spin–orbit coupling a gap in r²SCAN+rVV10 is usually too narrow, so it needn't be nearer the real one than the gap without."], "structure": {"cell": {"a": 5.247, "c": 18.236}, "sites": [["Ba", "4c", 0, 0.5, 0], ["Ba", "4e", 0, 0, 0.1704], ["Sb", "4e", 0, 0, 0.3623], ["O", "2a", 0, 0, 0]], "relaxed_in": "r²SCAN+rVV10", "starting_structure": "a calculated one from the Materials Project"}, "values": {"sites": {"Ba1": {"Vzz_1e21_V_per_m2": -18.2, "asymmetry": 0.28, "isotope": "137Ba", "quadrupole_coupling_size_MHz": 104, "highest_NQR_line_MHz": 52.6}, "Ba2": {"Vzz_1e21_V_per_m2": -1.4, "asymmetry": 0.0, "isotope": "137Ba", "quadrupole_coupling_size_MHz": 8.0, "highest_NQR_line_MHz": 4.0}, "Sb": {"Vzz_1e21_V_per_m2": -4.91, "asymmetry": 0.0, "Vzz_axis": "along c (towards a neighbouring Ba)", "isotope": "121Sb", "quadrupole_coupling_size_MHz": 64.4, "highest_NQR_line_MHz": 19.3}, "O": {"Vzz_1e21_V_per_m2": 5.1, "asymmetry": 0.0, "isotope": "17O", "quadrupole_coupling_size_MHz": 3.15, "highest_NQR_line_MHz": 0.946}}}, "ground_state": {"method": "r²SCAN+rVV10", "program": "dft", "energy_above_hull_meV_per_atom": 0, "magnetic_order": "none"}, "notes_on_the_results": {"notes": ["By Löwdin's projections, Sb's p orbital along the axis of Vzz holds 1.35 electrons, and the two across it 1.33 each on average. These counts move charge from anions to cations, so they compare only between sites with like neighbours, and to about 0.03 electron. So small an imbalance says little about the gradient."]}, "run_times": {"this_property": ["r²SCAN+rVV10 single point with electric field gradients (7 atoms, 147 k-points): 12 s on 4 vCPUs (AMD EPYC).", "r²SCAN+rVV10 single point (7 atoms, 147 k-points): 8 s on 4 vCPUs (AMD EPYC).", "Together these used 80 vCPU-seconds."]}}